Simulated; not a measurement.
{"fragment": "C2H4", "formula": "C2H4", "face": "Ir(211)", "about": "Part of a network of reactions for the thermal atomic layer deposition of Ir on itself. The slab was cut from the crystal at rev-vdW-DF2's lattice (a = 3.859 Å), and is 8.5 Å thick, with its lowest 50% of atoms held. It has (111) terraces three atoms wide, between (100) steps. In rev-vdW-DF2's tests of this slab with Cl, CO and an adatom, a finer k-mesh than the energies' moved an energy of adsorption by up to 0.008 eV (0.4%), a wider cell (where the site was the same) by 0.009 eV (0.5%), and more held layers by 0.02 eV (1.2%), where the percentages are of those energies' mean size.", "method": "Plane-wave PAW DFT. rev-vdW-DF2 made the structures and vibrations, from starts that learned potentials proposed, and r²SCAN+rVV10, optB88-vdW and RPBE are single points on those structures. optB88-vdW is close kin to rev-vdW-DF2, so their agreement shows little, and RPBE has no dispersion, so it binds large fragments too weakly. A star marks what is adsorbed. Each fragment is alone in its cell on a clean face, where a film that grows is crowded and rough. Energies are electronic, with no zero-point energy unless they say so. The slab is Ir72, with its lowest 36 atoms held, in a cell of 1.09 nm² by 25 Å, with a dipole correction. Its k-mesh is 2×2 shifted for structures and 3×3 shifted for energies, which are extrapolated from a Gaussian smearing of 0.2 eV. Each energy had a search for lower electronic states. rev-vdW-DF2's also tested for a magnet, and the other methods have spin only where it found one. Free molecules and solids were relaxed in rev-vdW-DF2 too, in cells and meshes of their own, and each method has one cutoff for them and the slab. Atoms count as bonded within 1.22 times the sum of their covalent radii plus 0.1 Å, and hollows of different stacking aren't told apart. Wavenumbers are with the slab held still, so by the reduced mass the stretch of a bond to one of its atoms is too low, by up to about half where that atom is much the lighter.", "search": "The learned potential PET-MAD relaxed 40 starts, which were made by docking it at random sites. It then tried 16 changes to the lowest. Another learned potential relaxed 96 more starts. DFT relaxed 4 of the proposed structures.", "known_errors": ["Against 9 binding energies of H, O and small molecules on Ru, Rh and Ir, derived from measurements, the mean absolute error was 0.33 eV (29% of the mean size) in rev-vdW-DF2, 0.49 (43%) in r²SCAN+rVV10, 0.33 (29%) in optB88-vdW and 0.29 (25%) in RPBE. In rev-vdW-DF2, all of them were too strong. RPBE's error is mostly that of NH₃ and two alkanes, which it binds too weakly or not at all. In rev-vdW-DF2, 7 differences between them of over 0.2 eV (0.61 on average) were 25% off, and 100% had the right sign. So rev-vdW-DF2 missed our pass mark (0.2 eV and 25%, with differences under 50% off and 85% right in sign). Trends between faces are barely tested. No measured case had a halogen, a precursor or a large ligand, or was on Mo or a compound.", "A random 75 early fragments were searched again, about three times as hard and from another seed. In rev-vdW-DF2 that found a state over 0.1 eV lower (3% of a mean formation energy) in 6 of them, by at most 0.8 eV. The larger ones among them had had about 50 to 65 starts on PET-MAD, where later ones have 112."], "adsorption_energy_eV": {"reaction": "C2H4(g) → C2H4*", "rev-vdW-DF2": -2.01, "r²SCAN+rVV10": -2.26, "optB88-vdW": -1.94, "RPBE": -1.32, "range": "0.94 eV, 50% of their mean size (0.32 eV without RPBE)", "signs": "agree"}, "formation_energy_eV": {"reaction": "2 CH4(g) → C2H4* + 2 H2(g)", "rev-vdW-DF2": 0.34, "r²SCAN+rVV10": 0.35, "optB88-vdW": 0.37, "RPBE": 1.1, "range": "0.76 eV, 141% of their mean size (0.03 eV without RPBE)", "signs": "agree"}, "desorption": {"about": "Whole, by detailed balance with an ideal gas, assuming that every collision sticks with no barrier, on 15 sites a nm². It may react sooner. The adsorbate's atoms vibrate harmonically on a rigid slab, with imaginary modes and those under 50 cm⁻¹ raised to that, which understates the entropy of what is loosely bound.", "°C": [200, 300, 400], "rev-vdW-DF2_zero_point_change_on_adsorbing_eV": 0.04, "free_energy_of_adsorption_at_10_Pa_eV": {"rev-vdW-DF2": [-0.8, -0.55, -0.31], "r²SCAN+rVV10": [-1.05, -0.81, -0.56], "optB88-vdW": [-0.73, -0.49, -0.24], "RPBE": [-0.11, 0.14, 0.38]}, "log10_rate_constant_per_s": {"rev-vdW-DF2": [-4.3, -0.7, 1.8], "r²SCAN+rVV10": [-7.0, -2.9, -0.1], "optB88-vdW": [-3.6, -0.1, 2.3], "RPBE": [3.0, 5.3, 7.0], "range": [10.0, 8.2, 7.1], "range_without_RPBE": [3.4, 2.8, 2.4]}}, "in_rev-vdW-DF2": {"bonded": "C to 1 Ir (×2)", "bonds_to_the_slab_Å": {"C1–Ir(s)": [2.12], "C4–Ir(s)": [2.12]}, "own_bonds_Å": {"C1–H2": 1.1, "C1–H3": 1.1, "C1–C4": 1.49, "C4–H5": 1.1, "C4–H6": 1.1}, "bader_charge_e": -0.1, "bader_charges_e": {"C1": -0.13, "H2": 0.04, "H3": 0.04, "C4": -0.13, "H5": 0.04, "H6": 0.04}, "work_function_eV": {"clean": 5.53, "with_it": 5.13}, "d_band_centre_of_the_bonded_atoms_when_clean_eV": -1.9, "largest_move_of_a_slab_atom_Å": 0.05, "wavenumbers_cm-1": "99 137 144 440 502 555 682 902 949 1018 1026 1164 1359 1383 2932 2939 3001 3021", "poses_and_their_eV_above_it_on_the_structures_mesh": [["C to 1 Ir (×2)", 0.0], ["C to 1 Ir; C to 2 Ir; H to 1 Ir", 0.07], ["C to 2 Ir; C to 1 Ir", 0.11], ["C to 1 Ir (×2)", 0.22]], "structure_Å": "C1 0.00 0.00 1.88; H2 0.99 0.47 1.93; H3 -0.09 -0.83 2.59; C4 -1.15 0.94 1.88; H5 -1.95 0.69 2.59; H6 -0.88 2.01 1.93; Ir(s) -0.08 -1.05 0.04; Ir(s) -2.16 0.65 0.04"}, "run_times": ["a search for a fragment's poses with the learned potential PET-MAD (78 atoms): 127 s on 16 vCPUs (AMD EPYC).", "relaxations with a learned potential, and not DFT (78 atoms): 10 s on one shared H100.", "rev-vdW-DF2 relaxation of a slab, 5 runs (72 to 78 atoms): 37 to 474 s each on 16 vCPUs (AMD EPYC, Intel Xeon).", "rev-vdW-DF2 single point on a slab, with a search for lower electronic states, 4 runs (72 to 78 atoms): 23 to 396 s each on 16 vCPUs (AMD EPYC, Intel Xeon).", "r²SCAN+rVV10 single point on a slab, with a search for lower electronic states, 2 runs (72 to 78 atoms): 120 to 250 s each on 16 vCPUs (AMD EPYC, Intel Xeon).", "optB88-vdW single point on a slab, with a search for lower electronic states, 2 runs (72 to 78 atoms): 48 to 69 s each on 16 vCPUs (AMD EPYC).", "RPBE single point on a slab, with a search for lower electronic states, 2 runs (72 to 78 atoms): 37 to 56 s each on 16 vCPUs (AMD EPYC, Intel Xeon).", "rev-vdW-DF2 force constants of an adsorbate by finite differences in the DFT code (78 atoms): 910 s on 16 vCPUs (AMD EPYC)."]}